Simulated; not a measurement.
{"formula": "SnO", "space_group": "P4/nmm", "property": "a dopant's or impurity's charge states, levels and formation energy", "of": {"defect": "Co on Sn's site"}, "series": ["Guests on Sn's site in SnO (P4/nmm)", "Co on Sn's site in different crystals"], "results": {"r²SCAN+rVV10": {"method": {"name": "r²SCAN+rVV10 supercell at one k-point, searched from several starting structures in PBEsol, corrected for its size, and set against HSE06's band edges, with the energies of the states that are stable or nearly so from a larger supercell of 100 atoms at four k-points", "program": "VASP 6.6.1 for the supercells and the alignment of the band edges, and our DFT code for the host's permittivities, gap in HSE06 and competing phases, with our own scripts for the search, the relaxations and the size correction", "known_error": "As it's run here, against 45 measured levels of 3d metals on a site (19 in Si or Ge), this method was 0.21 eV off on average, or 17% of the gap (101% at worst), and mostly too high, where guessing mid-gap is 24% off. Any that it didn't find in the gap (8) count as at its edge. That missed our pass mark, since it often mistook the change from one guest to another. As it's run here, 30 levels of 3d metals were 0.19 eV from measured ones on average, or 22% of their mean depth, and mostly too high. Any that it didn't find in the gap (1) count as at its edge. For impurities of all sorts it missed our pass mark in Ge, since it lacked over a fifth of the levels and it often mistook the change from one guest to another: 29 levels were 24% of the gap off on average, and mostly too high. The tests of the method as it's run here weren't blind: the calculation, and our rules for which values count, were refined after results on those cases had been seen, though nothing was fitted to them. With earlier builds and no larger supercell, a blind test passed our mark on 28 levels of Ti to Cu, nearly all in tetrahedral semiconductors, whose depths were 0.18 eV from measured ones on average (21% of the mean depth), though both in gaps of over 3.5 eV were 0.8 eV too high. Formation energies were checked only for 8 interstitial 3d metals in Si, and were 0.43 eV (16%) from measured ones on average, and mostly too low.", "formation_energies": "They are VASP's, all lowered by 0.01 eV, which is our DFT code's difference from it on single points at a charge of 0, each with its own elements. That is because VASP's PAW files here are lighter."}, "values": {"host_band_gap_in_HSE06_eV": 0.27, "stable_charges": [0], "transition_levels": [], "formation_energy_with_fermi_level_at_valence_band_top_eV": {"0": 1.3}, "formation_energy_with_fermi_level_in_mid_gap_eV": 1.3, "growth_for_these_energies": {"favours_the_defect": "most", "chemical_potentials_from_elements_at_0_K_eV": {"Co": 0.0, "Sn": 0.0}, "in_equilibrium_with": ["the phases into which the crystal would decompose, in its place", "elemental Co", "elemental Sn"]}, "unpaired_electrons": {"0": 3}}, "bader_charges": {"method": "Bader's partition of r²SCAN+rVV10's density in our DFT code, on VASP's structures and spins, in units of e. They are usually much smaller than formal charges.", "by_the_cell's_charge": {"0": {"guest": 1.22, "atom_that_it_replaces": 1.33, "nearest_neighbours": [{"element": "O", "count": 4, "mean_charge": -1.31, "in_the_perfect_crystal": -1.33}]}}}, "second_code": {"method": "Our DFT code repeated the stable states in r²SCAN+rVV10 as single points on VASP's structures and spins, with its own PAW files and its own energies of the elements. It then searched each for a lower electronic state, with the spin free and the atoms held. The structures, the band edges, any change in a larger supercell and any hydrogen-like estimate are taken from the first calculation, so those aren't checked.", "formation_energy_from_the_elements_in_mid_gap": {"VASP_eV": 1.31, "dft_eV": 1.3, "difference_as_percent": -0.7}, "search_by_charge": {"0": "It found no state more than 0.05 eV lower."}}}, "HSE06": {"method": {"name": "HSE06 supercell at one k-point, with the atoms relaxed from where r²SCAN+rVV10 left them after a search in PBEsol, and corrected for its size, with r²SCAN+rVV10's changes of energy in a larger supercell of 100 atoms at four k-points", "program": "Our DFT code, after the semilocal runs in VASP 6.6.1, with our own scripts for the search, the relaxations and the size correction", "known_error": "As it's run here, against 45 measured levels of 3d metals on a site (19 in Si or Ge), this method was 0.18 eV off on average, or 16% of the gap (101% at worst), where guessing mid-gap is 24% off. Any that it didn't find in the gap (7) count as at its edge. That missed our pass mark, since it often mistook the change from one guest to another. As it's run here, 30 levels of 3d metals were 0.18 eV from measured ones on average, or 21% of their mean depth. Any that it didn't find in the gap (5) count as at its edge. For impurities of all sorts it missed our pass mark in Ge, since it lacked over a fifth of the levels and it often mistook the change from one guest to another: 30 levels were 24% of the gap off on average, and mostly too high. The tests of the method as it's run here weren't blind: the calculation, and our rules for which values count, were refined after results on those cases had been seen, though nothing was fitted to them."}, "values": {"host_band_gap_eV": 0.33, "stable_charges": [0], "transition_levels": []}}, "DD-RSH-CAM": {"method": {"name": "DD-RSH-CAM supercell at one k-point, with the atoms relaxed from where r²SCAN+rVV10 left them after a search in PBEsol, and corrected for its size, with r²SCAN+rVV10's changes of energy in a larger supercell of 100 atoms at four k-points", "program": "Our DFT code, after the semilocal runs in VASP 6.6.1, with our own scripts for the search, the relaxations and the size correction", "known_error": "As it's run here, against 42 measured levels of 3d metals on a site (19 in Si or Ge), this method was 0.23 eV off on average, or 19% of the gap (89% at worst), where guessing mid-gap is 24% off. Any that it didn't find in the gap (7) count as at its edge. That missed our pass mark, since it often mistook the change from one guest to another. It gave no value for 3 more. As it's run here, 27 levels of 3d metals were 0.44 eV from measured ones on average, or 51% of their mean depth. We count that as a miss. Any that it didn't find in the gap (7) count as at its edge. It gave no value for 3 more, which may be the harder ones. For impurities of all sorts it missed our pass mark in Ge, since it lacked over a fifth of the levels and it often mistook the change from one guest to another: 30 levels were 23% of the gap off on average, and mostly too high. The tests of the method as it's run here weren't blind: the calculation, and our rules for which values count, were refined after results on those cases had been seen, though nothing was fitted to them."}, "values": {"host_band_gap_eV": 0.56, "stable_charges": [0], "transition_levels": []}}}, "formation_energy_from_the_elements_in_mid_gap": {"about": "The guest comes from its element at 0 K, and any atom that it replaces returns to its own, so no compound limits their chemical potentials. The Fermi level is in the middle of HSE06's gap, and each method has its own lowest charge there. The elements have r²SCAN's structures and magnetic orders in each method, but for weak moments and moves worth under 0.05 eV, and any change that r²SCAN found in a larger supercell is added in each. Unless it's noted otherwise, the r²SCAN and rev-vdW-DF2 values are VASP's, shifted by our DFT code's difference from it on single points in r²SCAN. The HSE06 value comes from the same code and supercells as its levels, with no dispersion forces. The rev-vdW-DF2 value comes from single points in VASP on r²SCAN's structures and spins, at each charge within 0.5 eV of the lowest in r²SCAN. HSE06's and rev-vdW-DF2's formation energies haven't been checked against measurements. HSE06's value rests on elemental Co, and a hybrid is poorly suited to a magnetic metal.", "r²SCAN+rVV10": {"program": "VASP, shifted towards our DFT code", "charge": 0, "energy_eV": 1.3}, "HSE06": {"program": "our DFT code", "charge": 0, "energy_eV": -0.02, "by_charge_with_fermi_level_at_valence_band_top_eV": {"0": -0.02}}, "rev-vdW-DF2": {"program": "VASP, shifted towards our DFT code", "charge": 0, "energy_eV": 2.0}, "agreement": {"on_the_sign": "too near zero to tell", "spread_eV": 2.02, "spread_as_percent_of_the_mean_size": 183}}, "explaining_quantities": {"about": "These are for the first supercell, and the charges that came out stable, except those whose energy is only an estimate. Each functional relaxes from the last one's structure, and stops once it's predicted to gain under 8 meV more (16 in r²SCAN, after its first step), so distances may be a few hundredths of an Å off its own minimum, or still the last one's. One k-point can split bonds that should be equal, by as much as 6% for a soft centre in a narrow gap, and so a splitting of that size doesn't show a real distortion. A guest's move off its site may be false too. Orbitals are Kohn–Sham ones at the supercell's one k-point, which misses the band edges, and count from that functional's own valence-band top with no correction for the cell's charge, so they aren't transition levels. The nearest atoms needn't all be bonded.", "host_band_edges_on_r²SCAN+rVV10's_structure_with_the_mean_potentials_aligned": {"r²SCAN+rVV10": {"valence_band_top_eV": 0.0, "conduction_band_bottom_eV": 0.03}, "HSE06": {"valence_band_top_eV": -0.16, "conduction_band_bottom_eV": 0.11}}, "host_static_permittivity_in_r²SCAN_principal_values": [12.6, 22.2, 22.2], "r²SCAN+rVV10": {"moments_and_shares": "within VASP's atomic spheres", "nearest_atoms_of_the_replaced_atom_Å": {"O": [2.22, 2.22, 2.22, 2.22]}, "by_charge": {"0": {"nearest_atoms_Å": {"O": [1.98, 1.99, 1.99, 2.0]}, "guest_off_its_site_Å": 0.57, "largest_move_of_a_host_atom_Å": 0.05, "the_cell's_moment_μB": 3, "moment_on_the_guest_μB": 2.58, "highest_filled_orbital": {"eV": -0.34, "percent_on_the_guest": 1}, "lowest_empty_orbital": {"eV": 0.52, "percent_on_the_guest": 85}}}}, "HSE06": {"moments_and_shares": "Hirshfeld's and Voronoi's, in our DFT code", "nearest_atoms_of_the_replaced_atom_Å": {"O": [2.21, 2.21, 2.21, 2.21]}, "by_charge": {"0": {"nearest_atoms_Å": {"O": [2.0, 2.0, 2.0, 2.01]}, "guest_off_its_site_Å": 0.55, "largest_move_of_a_host_atom_Å": 0.05, "the_cell's_moment_μB": 3, "moment_on_the_guest_μB": 2.7, "highest_filled_orbital": {"eV": -0.38, "percent_on_the_guest": 1}, "lowest_empty_orbital": {"eV": 1.35, "percent_on_the_guest": 7}}}}, "DD-RSH-CAM": {"moments_and_shares": "Hirshfeld's and Voronoi's, in our DFT code", "nearest_atoms_of_the_replaced_atom_Å": {"O": [2.2, 2.2, 2.2, 2.2]}, "by_charge": {"0": {"nearest_atoms_Å": {"O": [2.02, 2.02, 2.02, 2.03]}, "guest_off_its_site_Å": 0.53, "largest_move_of_a_host_atom_Å": 0.06, "the_cell's_moment_μB": 3, "moment_on_the_guest_μB": 2.81, "highest_filled_orbital": {"eV": -0.37, "percent_on_the_guest": 1}, "lowest_empty_orbital": {"eV": 1.52, "percent_on_the_guest": 10}}}}}, "structure": {"host": {"relaxed_in": "r²SCAN+rVV10", "relaxed_by": "our DFT code", "origin_choice": 2, "cell": {"a": 3.795, "c": 4.767}, "sites": [["Sn", "2c", 0.25, 0.25, 0.2403], ["O", "2a", 0.75, 0.25, 0]], "starting_structure": "a measured one from the Crystallography Open Database"}, "defect_in_r²SCAN+rVV10": {"supercell_vectors_Å": [[7.589, -3.795, 4.767], [3.795, 7.589, -4.767], [-3.795, 7.589, 4.767]], "the_16_nearest_atoms_from_the_guest_by_charge_Å": {"0": [["O", 0.0, 1.89, -0.6], ["O", 0.0, -1.89, -0.6], ["O", 1.9, 0.0, -0.59], ["O", -1.91, 0.0, -0.58], ["Sn", 1.9, 1.89, -1.74], ["Sn", 1.9, -1.9, -1.74], ["Sn", -1.91, 1.9, -1.74], ["Sn", -1.92, -1.91, -1.72], ["Sn", 3.77, 0.0, 0.58], ["Sn", 0.01, 3.77, 0.56], ["Sn", 0.0, -3.78, 0.57], ["Sn", -3.79, 0.01, 0.58], ["Sn", 1.86, 1.86, 3.01], ["Sn", 1.87, -1.88, 3.03], ["Sn", -1.89, -1.87, 3.03], ["Sn", -1.9, 1.87, 3.03]]}}}, "notes": {"on all the methods": ["Charges from +3 to −1 were calculated, in a supercell of 48 atoms whose images lie 9.7 Å apart. There, at one mean-value k-point, away from Γ, VASP relaxed 26 defect structures with PBEsol, and then, with r²SCAN+rVV10, the best at each charge that the defect held. A relaxation stops, often at its first step in the second functional, once it is predicted to gain under 4 meV more in the first or 8 meV in the second (16 after its first step), and that gain is counted. One that runs out of steps may have up to 50 meV left. The size correction (after Kumagai and Oba) uses a static permittivity of 13 to 22 by axis. That permittivity may not be converged. Of the structures in PBEsol, 4 began from random distortions, at a charge of 0. Where PBEsol left other forms near the best there, the lowest few were relaxed in r²SCAN+rVV10 too. That stage found no clearly lower state that is counted.", "Only the nearest neighbours are listed, so longer bonds may be left out.", "Every value leaves out spin–orbit coupling.", "The host was relaxed with its symmetry kept. On a coarser k-mesh that both codes took, VASP's gap with the supercell's PAW files differs from our DFT code's in HSE06 by +0.017 eV (+6.2%), and in DD-RSH-CAM by +0.030 eV (+8.4%).", "DD-RSH-CAM's share of exact exchange comes from the electronic permittivity in r²SCAN, and wasn't made self-consistent. Fitted to the screening in the random-phase approximation on r²SCAN's bands, its inverse range is 1.30 Å⁻¹.", "The search can still miss a lower structure. In 91 settled defects of a random sample, twelve further random starting structures at each charge that they held lowered the least energy at some Fermi level by over 0.1 eV in 11, in r²SCAN's first supercell. The median of those falls was 0.4 eV (17% of the gap), and the largest 1.9 eV. Counting unstable charges too, 27 of 424 states fell by over 0.1 eV. This record's values include no such further random structures.", "To scale any error here, 0.1 eV is 37% of this crystal's gap in HSE06. The tests and other runs of ours that the methods' notes cite mostly used earlier builds of the programs."], "on r²SCAN+rVV10": ["Aligned by the mean electrostatic potential, HSE06's valence-band top lies 0.16 eV below r²SCAN+rVV10's, and its conduction-band bottom 0.08 eV above r²SCAN+rVV10's, whose gap is 0.03 eV with the supercell's settings. Since its bands meet or nearly do, r²SCAN+rVV10's edges needn't be the same states as HSE06's, so whatever rests on them is rough. Unless it is said below, a deep level stays put while those edges move, so its depth changes by that edge's shift.", "With r²SCAN+rVV10, VASP also relaxed the states that are stable or nearly so in a larger supercell, of 100 atoms whose images lie 12.3 Å apart, and corrected them likewise. That changed their energies by +0.12 eV at 0. In that cell they and the perfect crystal were last relaxed with four k-points in place of one, which by itself changed their energies by up to 0.03 eV. The results include those changes, while the structures are the first cell's. Any other charge takes the change of the nearest one that was repeated. Counting from the valence-band top, the first cell alone gave no level in the gap. A still larger cell might move the formation energy by up to as much again, either way.", "The defect is neutral at every Fermi level, with no level in the gap.", "At a charge of 0, with three unpaired electrons and 89% of the atoms' spin on one Co, it has 4 O at 1.99 Å, where Sn had 4 O at 2.22 Å, and lies 0.6 Å off the site.", "These energies put the crystal 40 meV per atom above its competing phases of other formulas, so it is taken as level with them, which narrows the chemical potentials' range or fixes them.", "Where Co has a partly filled d or f shell, its levels are less sure, since r²SCAN misplaces such a shell.", "O₂ is taken as no richer than at 1000 K and 1 bar, and all else is at 0 K.", "The chemical potentials rest on energies at 0 K in r²SCAN+rVV10, by our DFT code, of the elements, the host and any competing phases, each relaxed within its symmetry and searched for lower magnetic states in small cells. Those phases were picked from lists of known and predicted crystals by earlier calculations and learned potentials' estimates, so one may have been missed. Unmeasured cells that seem to be only the host with a little of the guest weren't counted."], "on HSE06": ["Our DFT code then relaxed the perfect cell and three of the defect's structures in HSE06, on the same lattice but without dispersion forces. The perfect cell's atoms moved by up to 0.01 Å, which gained 0.05 eV, and the defect's structures were given the same moves beforehand. The valence-band top and the gap of 0.33 eV are HSE06's by our DFT code for the crystal's own cell, whose atoms were relaxed likewise, but on a k-mesh and with its symmetry kept. That widened the gap by 0.06 eV.", "At each structure's end our DFT code searched for a lower electronic state, with the net spin free. The atoms were held in that search, so it can miss a state that is lower only once they have moved. For the states that count it found none more than 0.03 eV lower.", "With r²SCAN+rVV10, VASP also relaxed the states that are stable or nearly so in a larger supercell, of 100 atoms whose images lie 12.3 Å apart, and corrected them likewise. That changed their energies by +0.12 eV at 0. In that cell they and the perfect crystal were last relaxed with four k-points in place of one, which by itself changed their energies by up to 0.03 eV. HSE06 wasn't run in that cell, and its energies at those charges are given the same changes. Any other charge takes the change of the nearest one that was repeated.", "The defect is neutral at every Fermi level, with no level found in the gap. No positive state was found to be stable in the gap. No negative state was found to be stable in the gap.", "Counting from the valence-band top, the study from r²SCAN+rVV10's energies, in HSE06's gap of 0.27 eV on r²SCAN's structure, has no level in the gap.", "At a charge of 0, with three unpaired electrons and 90% of the atoms' spin on one Co, it has 4 O at 2.00 Å, where Sn had 4 O at 2.21 Å, and lies 0.6 Å off the site.", "The defect's own relaxation in HSE06 gained 0.02 eV at 0 and 0.02 eV at −1.", "Where Co has a partly filled d or f shell, its levels are less sure, since its starting structures and spins come from semilocal functionals, and a hybrid too can misplace such a shell."], "on DD-RSH-CAM": ["Our DFT code then relaxed the perfect cell and four of the defect's structures in DD-RSH-CAM, on the same lattice but without dispersion forces. The perfect cell's atoms moved by up to 0.03 Å, which gained 0.26 eV, and the defect's structures were given the same moves beforehand. The valence-band top and the gap of 0.56 eV are DD-RSH-CAM's by our DFT code for the crystal's own cell, whose atoms were relaxed likewise, but on a k-mesh and with its symmetry kept. That widened the gap by 0.20 eV. DD-RSH-CAM's share of exact exchange falls from 100% at short range to 13% at long range, which is the inverse of the crystal's electronic permittivity, and is half way between at 0.4 Å.", "At each structure's end our DFT code searched for a lower electronic state, with the net spin free. The atoms were held in that search, so it can miss a state that is lower only once they have moved. For the states that count it found none more than 0.03 eV lower.", "With r²SCAN+rVV10, VASP also relaxed the states that are stable or nearly so in a larger supercell, of 100 atoms whose images lie 12.3 Å apart, and corrected them likewise. That changed their energies by +0.12 eV at 0. In that cell they and the perfect crystal were last relaxed with four k-points in place of one, which by itself changed their energies by up to 0.03 eV. DD-RSH-CAM wasn't run in that cell, and its energies at those charges are given the same changes. Any other charge takes the change of the nearest one that was repeated.", "The defect is neutral at every Fermi level, with no level found in the gap. No positive state was found to be stable in the gap. No negative state was found to be stable in the gap.", "Counting from the valence-band top, the study from r²SCAN+rVV10's energies, in HSE06's gap of 0.3 eV, has no level in the gap.", "At a charge of 0, with three unpaired electrons and 94% of the atoms' spin on one Co, it has 4 O at 2.02 Å, where Sn had 4 O at 2.20 Å, and lies 0.5 Å off the site.", "The defect's own relaxation in DD-RSH-CAM gained 0.05 eV at 0 and 0.10 eV at −1.", "Where Co has a partly filled d or f shell, its levels are less sure, since its starting structures and spins come from semilocal functionals, and a hybrid too can misplace such a shell.", "In our tests on oxides of Zn, Cd or main-group metals, DD-RSH-CAM's gap was usually wider than the measured one, in nine of them by 0.7 eV on average. So this gap may be too wide, and levels may lie nearer one edge or both than is given."]}, "run_times": ["HSE06 single point, with a search for lower states, in our DFT code (48 atoms): 15 s on one H200.", "HSE06 relaxation, with a search for lower states, in our DFT code (48 atoms): 11 s on one H100.", "HSE06 band edges of the host in our DFT code (4 atoms): 5 s on 16 vCPUs (AMD EPYC).", "HSE06 relaxation of the host's own cell in our DFT code (4 atoms): 30 s on 8 vCPUs (Intel Xeon).", "HSE06 band edges of the host in our DFT code (4 atoms): 15 s on 8 vCPUs (AMD EPYC).", "HSE06 relaxation, with a search for lower states, in our DFT code, 3 runs (48 atoms): 930 to 4,328 s each on 8 vCPUs (AMD EPYC, Intel Xeon).", "DD-RSH-CAM single point, with a search for lower states, in our DFT code (48 atoms): 27 s on one H200.", "DD-RSH-CAM relaxation, with a search for lower states, in our DFT code (48 atoms): 12 s on one H200.", "DD-RSH-CAM band edges of the host in our DFT code (4 atoms): 12 s on 16 vCPUs (AMD EPYC).", "DD-RSH-CAM relaxation of the host's own cell in our DFT code (4 atoms): 20 s on 8 vCPUs (AMD EPYC).", "DD-RSH-CAM band edges of the host in our DFT code (4 atoms): 45 s on 8 vCPUs (Intel Xeon).", "DD-RSH-CAM relaxation, with a search for lower states, in our DFT code, 4 runs (48 atoms): 2,104 to 8,778 s each on 8 vCPUs (Intel Xeon).", "HSE06 single point of a reference in our DFT code, 2 runs (2 atoms): 22 to 372 s each on 8 vCPUs (AMD EPYC).", "r²SCAN+rVV10 single point, with a search for lower states, in our DFT code, 2 runs (48 atoms): 29 to 77 s each on 8 vCPUs (AMD EPYC).", "r²SCAN+rVV10 single point of a reference in our DFT code, 2 runs (2 atoms): 4 to 51 s each on 8 vCPUs (Intel Xeon)."]}